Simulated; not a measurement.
{"formula": "MgF2", "space_group": "P4_2/mnm", "property": "a dopant's or impurity's charge states, levels and formation energy", "of": {"defect": "Al on Mg's site"}, "series": ["Guests on Mg's site in MgF2 (P4_2/mnm)", "Al on Mg's site in different crystals"], "results": {"r²SCAN": {"method": {"name": "r²SCAN supercell at one k-point, searched from several starting structures in PBEsol, corrected for its size, and set against HSE06's band edges, with the energies of the states that are stable or nearly so from a larger supercell of 192 atoms", "program": "VASP 6.6.1 for the supercells and the alignment of the band edges, and our DFT code for the host's permittivities, gap in HSE06 and competing phases, with our own scripts for the search, the relaxations and the size correction", "known_error": "As it's run here, 16 levels of single donors were 0.12 eV from measured ones on average, or 39% of their mean depth. It gave no value for 4 more, which may be the harder ones. The tests of the method as it's run here weren't blind: the calculation, and our rules for which values count, were refined after results on those cases had been seen, though nothing was fitted to them. With earlier builds and no larger supercell, a blind test missed our pass mark on 20 donors, whose depths were 0.15 eV from measured ones on average (75% of the mean depth). Formation energies were checked only for 8 interstitial 3d metals in Si, and were 0.43 eV (16%) from measured ones on average, and mostly too low.", "formation_energies": "They are VASP's, all lowered by 0.12 eV, which is our DFT code's difference from it on single points at a charge of +1, each with its own elements. That is because VASP's PAW files here are lighter."}, "values": {"host_band_gap_in_HSE06_eV": 9.47, "stable_charges": [1, 0], "further_charges_may_be_stable": true, "transition_levels": [{"charges": "+1/0", "above_valence_band_eV": null, "below_conduction_band_eV": null}], "formation_energy_with_fermi_level_at_valence_band_top_eV": {"+1": -6.29, "0": null, "-1": 12.22}, "formation_energy_with_fermi_level_in_mid_gap_eV": -1.55, "growth_for_these_energies": {"favours_the_defect": "most", "chemical_potentials_from_elements_at_0_K_eV": {"Al": 0.0, "Mg": -1.19}, "in_equilibrium_with": ["elemental Al", "solid AlF₃ from the Materials Project"]}, "unpaired_electrons": {"+1": 0, "0": 1}}, "bader_charges": {"method": "Bader's partition of r²SCAN's density in our DFT code, on VASP's structures and spins, in units of e. They are usually much smaller than formal charges.", "by_the_cell's_charge": {"+1": {"guest": 2.65, "atom_that_it_replaces": 1.8, "nearest_neighbours": [{"element": "F", "count": 6, "mean_charge": -0.9, "in_the_perfect_crystal": -0.9}]}}}, "second_code": {"method": "Our DFT code repeated the stable states in r²SCAN as single points on VASP's structures and spins, with its own PAW files and its own energies of the elements. It then searched each for a lower electronic state, with the spin free and the atoms held. The structures, the band edges, any change in a larger supercell and any hydrogen-like estimate are taken from the first calculation, so those aren't checked. For a localised carrier only the closed shell at its structure was repeated, since its energy is taken from that.", "formation_energy_from_the_elements_in_mid_gap": {"VASP_eV": -0.25, "dft_eV": -0.37, "difference_as_percent": -48.8}, "search_by_charge": {"+1": "It found no state more than 0.05 eV lower."}}}, "HSE06": {"method": {"name": "HSE06 supercell at one k-point, with the atoms relaxed from where r²SCAN left them after a search in PBEsol, and also from where the other hybrid did, and corrected for its size, with r²SCAN's changes of energy in a larger supercell of 192 atoms", "program": "Our DFT code, after the semilocal runs in VASP 6.6.1, with our own scripts for the search, the relaxations and the size correction", "known_error": "As it's run here, 19 levels of single donors were 0.10 eV from measured ones on average, or 32% of their mean depth. It gave no value for 1 more, which may be the harder ones. The tests of the method as it's run here weren't blind: the calculation, and our rules for which values count, were refined after results on those cases had been seen, though nothing was fitted to them. With an earlier build of VASP, no larger supercell and the atoms held, a blind test missed our pass mark on 20 donors, whose depths were 0.13 eV from measured ones on average (59% of the mean depth)."}, "values": {"host_band_gap_eV": 9.47, "stable_charges": null, "transition_levels": [{"charges": "+1/-1", "above_valence_band_eV": null, "below_conduction_band_eV": null}]}}, "DD-RSH-CAM": {"method": {"name": "DD-RSH-CAM supercell at one k-point, with the atoms relaxed from where r²SCAN left them after a search in PBEsol, and also from where the other hybrid did, and corrected for its size, with r²SCAN's changes of energy in a larger supercell of 192 atoms", "program": "Our DFT code, after the semilocal runs in VASP 6.6.1, with our own scripts for the search, the relaxations and the size correction", "known_error": "As it's run here, 20 levels of single donors were 0.15 eV from measured ones on average, or 50% of their mean depth, and mostly too deep. The tests of the method as it's run here weren't blind: the calculation, and our rules for which values count, were refined after results on those cases had been seen, though nothing was fitted to them. With an earlier build of VASP, no larger supercell and the atoms held, a blind test missed our pass mark on 17 donors, whose depths were 0.19 eV from measured ones on average (79% of the mean depth)."}, "values": {"host_band_gap_eV": 14.21, "stable_charges": [1, -1], "further_charges_may_be_stable": true, "transition_levels": [{"charges": "+1/-1", "above_valence_band_eV": 12.66, "below_conduction_band_eV": 1.55}]}}}, "agreement": "The functionals r²SCAN and DD-RSH-CAM agree that this defect can turn positive (a donor level), but not on whether it can also turn negative (an acceptor level): in r²SCAN it is stable at a charge of +1 and 0; in DD-RSH-CAM at +1 and −1. A level counts here however deep it is, and needn't dope the crystal. Further charges may be stable in each. The defect has no settled list of charges in HSE06. No level has a value in two of them. Levels that aren't settled in r²SCAN and HSE06 are left out of this comparison, and may differ more. These results aren't independent: the hybrids start from r²SCAN's structures and spins, or from each other's, and try no other charge, and r²SCAN takes HSE06's band edges.", "formation_energy_from_the_elements_in_mid_gap": {"about": "The guest comes from its element at 0 K, and any atom that it replaces returns to its own, so no compound limits their chemical potentials. The Fermi level is in the middle of HSE06's gap, and each method has its own lowest charge there. The elements have r²SCAN's structures and magnetic orders in each method, but for weak moments and moves worth under 0.05 eV, and any change that r²SCAN found in a larger supercell is added in each. Unless it's noted otherwise, the r²SCAN and rev-vdW-DF2 values are VASP's, shifted by our DFT code's difference from it on single points in r²SCAN. The HSE06 value comes from the same code and supercells as its levels, with no dispersion forces. The rev-vdW-DF2 value comes from single points in VASP on r²SCAN's structures and spins, at each charge within 0.5 eV of the lowest in r²SCAN. HSE06's and rev-vdW-DF2's formation energies haven't been checked against measurements.", "r²SCAN": {"program": "VASP, shifted towards our DFT code", "charge": 1, "energy_eV": -0.37}, "HSE06": {"program": "our DFT code", "charge": 1, "energy_eV": -0.43, "by_charge_with_fermi_level_at_valence_band_top_eV": {"+1": -5.16}}, "rev-vdW-DF2": {"program": "VASP, shifted towards our DFT code", "charge": 1, "energy_eV": -0.34}, "agreement": {"on_the_sign": "they agree", "spread_eV": 0.09, "spread_as_percent_of_the_mean_size": 24}}, "explaining_quantities": {"about": "These are for the first supercell, and the charges that came out stable, except those whose energy is only an estimate. Each functional relaxes from the last one's structure, and stops once it's predicted to gain under 8 meV more (16 in r²SCAN, after its first step), so distances may be a few hundredths of an Å off its own minimum, or still the last one's. One k-point can split bonds that should be equal, by as much as 6% for a soft centre in a narrow gap, and so a splitting of that size doesn't show a real distortion. A guest's move off its site may be false too. Orbitals are Kohn–Sham ones at the supercell's one k-point, which misses the band edges, and count from that functional's own valence-band top with no correction for the cell's charge, so they aren't transition levels. The nearest atoms needn't all be bonded.", "host_band_edges_on_r²SCAN's_structure_with_the_mean_potentials_aligned": {"r²SCAN": {"valence_band_top_eV": 0.0, "conduction_band_bottom_eV": 8.05}, "HSE06": {"valence_band_top_eV": -1.13, "conduction_band_bottom_eV": 8.34}}, "host_static_permittivity_in_r²SCAN_principal_values": [4.6, 5.4, 5.4], "r²SCAN": {"moments_and_shares": "within VASP's atomic spheres", "nearest_atoms_of_the_replaced_atom_Å": {"F": [1.98, 1.98, 1.99, 1.99, 1.99, 1.99]}, "by_charge": {"+1": {"no_atom_moved_in_this_functional": true, "nearest_atoms_Å": {"F": [1.83, 1.83, 1.84, 1.84, 1.84, 1.84]}, "guest_off_its_site_Å": 0.0, "largest_move_of_a_host_atom_Å": 0.17, "the_cell's_moment_μB": 0, "highest_filled_orbital": {"eV": -0.18, "percent_on_the_guest": 0}, "lowest_empty_orbital": {"eV": 8.42, "percent_on_the_guest": 5}}, "0": {"is_settled": false, "nearest_atoms_Å": {"F": [1.89, 1.91, 1.96, 1.97, 2.18, 2.28]}, "guest_off_its_site_Å": 0.06, "largest_move_of_a_host_atom_Å": 0.33, "percent_of_the_trapped_carrier_on_the_guest": 48}}}, "HSE06": {"moments_and_shares": "Hirshfeld's and Voronoi's, in our DFT code", "nearest_atoms_of_the_replaced_atom_Å": {"F": [1.98, 1.98, 1.99, 1.99, 1.99, 1.99]}, "by_charge": {"+1": {"is_settled": false, "nearest_atoms_Å": {"F": [1.82, 1.82, 1.82, 1.82, 1.83, 1.83]}, "guest_off_its_site_Å": 0.01, "largest_move_of_a_host_atom_Å": 0.18, "the_cell's_moment_μB": 0, "highest_filled_orbital": {"eV": -0.18, "percent_on_the_guest": 0}, "lowest_empty_orbital": {"eV": 9.87, "percent_on_the_guest": 2}}, "-1": {"is_settled": false, "nearest_atoms_Å": {"F": [2.15, 2.15, 2.15, 2.25, 2.33, 2.58]}, "guest_off_its_site_Å": 0.27, "largest_move_of_a_host_atom_Å": 0.74, "the_cell's_moment_μB": 0, "highest_filled_orbital": {"eV": 6.94, "percent_on_the_guest": 50}, "lowest_empty_orbital": {"eV": 10.28, "percent_on_the_guest": 3}}}}, "DD-RSH-CAM": {"moments_and_shares": "Hirshfeld's and Voronoi's, in our DFT code", "nearest_atoms_of_the_replaced_atom_Å": {"F": [1.99, 1.99, 1.99, 1.99, 1.99, 1.99]}, "by_charge": {"+1": {"nearest_atoms_Å": {"F": [1.8, 1.8, 1.8, 1.8, 1.81, 1.81]}, "guest_off_its_site_Å": 0.01, "largest_move_of_a_host_atom_Å": 0.2, "the_cell's_moment_μB": 0, "highest_filled_orbital": {"eV": -0.17, "percent_on_the_guest": 0}, "lowest_empty_orbital": {"eV": 14.66, "percent_on_the_guest": 1}}, "-1": {"nearest_atoms_Å": {"F": [2.06, 2.22, 2.23, 2.29, 2.43, 2.7]}, "guest_off_its_site_Å": 0.15, "largest_move_of_a_host_atom_Å": 0.77, "the_cell's_moment_μB": 0, "highest_filled_orbital": {"eV": 8.5, "percent_on_the_guest": 56}, "lowest_empty_orbital": {"eV": 15.03, "percent_on_the_guest": 3}}}}}, "structure": {"host": {"relaxed_in": "r²SCAN", "relaxed_by": "our DFT code", "cell": {"a": 4.619, "c": 3.045}, "sites": [["Mg", "2a", 0, 0, 0], ["F", "4f", 0.303, 0.303, 0]], "starting_structure": "a measured one from the Crystallography Open Database"}, "defect_in_r²SCAN": {"supercell_vectors_Å": [[9.239, 0.0, -3.045], [0.0, 4.619, -9.134], [4.619, 9.239, 0.0]], "the_16_nearest_atoms_from_the_guest_by_charge_Å": {"+1": [["F", 0.86, -0.86, -1.37], ["F", -0.87, 0.87, -1.37], ["F", 0.86, -0.86, 1.37], ["F", -0.86, 0.86, 1.37], ["F", 1.3, 1.3, 0.0], ["F", -1.3, -1.3, 0.01], ["Mg", 0.0, 0.0, -3.06], ["Mg", 0.0, 0.0, 3.07], ["F", 1.39, -3.22, 0.0], ["F", -1.39, 3.22, 0.01], ["F", 3.22, -1.4, 0.0], ["F", -3.22, 1.4, 0.01], ["F", -1.39, -1.38, -3.02], ["F", 1.39, 1.39, -3.02], ["F", 1.39, 1.38, 3.03], ["F", -1.39, -1.39, 3.03]], "0, not settled": [["F", 0.9, -0.9, 1.4], ["F", 0.9, -0.9, -1.42], ["F", 1.5, 1.27, 0.0], ["F", -1.27, -1.51, 0.0], ["F", -0.89, 0.91, 1.76], ["F", -0.93, 0.95, -1.86], ["Mg", 0.05, -0.06, 3.11], ["Mg", 0.06, -0.05, -3.13], ["F", -3.21, 1.39, -0.02], ["F", -1.39, 3.22, -0.01], ["Mg", -2.27, 2.27, 1.51], ["F", 1.43, -3.25, -0.02], ["F", 3.26, -1.43, -0.02], ["Mg", -2.28, 2.28, -1.54], ["Mg", 2.36, 2.26, 1.52], ["Mg", 2.36, 2.25, -1.55]]}}}, "notes": {"on all the methods": ["Charges from +1 to −1 were calculated, in a supercell of 78 atoms whose images lie 9.7 Å apart. There, at one mean-value k-point, away from Γ, VASP relaxed 17 defect structures with PBEsol, and then, with r²SCAN, the best at each charge that the defect held. A relaxation stops, often at its first step in the second functional, once it is predicted to gain under 4 meV more in the first or 8 meV in the second (16 after its first step), and that gain is counted. One that runs out of steps may have up to 50 meV left. The size correction (after Kumagai and Oba) uses a static permittivity of 4.6 to 5.4 by axis. Of the structures in PBEsol, 4 began from random distortions, at a charge of +1. Where PBEsol left other forms near the best there, the lowest few were relaxed in r²SCAN too. Last, two in PBEsol began from the best structure of a nearby charge. That stage found no clearly lower state that is counted.", "Only the nearest neighbours are listed, so longer bonds may be left out.", "Every value leaves out spin–orbit coupling, which in r²SCAN hardly changes the host's gap.", "The host was relaxed with its symmetry kept. On a coarser k-mesh that both codes took, VASP's gap with the supercell's PAW files differs from our DFT code's in HSE06 by −0.035 eV (−0.4%), and in DD-RSH-CAM by −0.087 eV (−0.6%). The conduction-band bottom is set by our DFT code's gap, so depths below it from VASP's cells would change by as much against VASP's own.", "DD-RSH-CAM's share of exact exchange comes from the electronic permittivity in r²SCAN, and wasn't made self-consistent. Fitted to the screening in the random-phase approximation on r²SCAN's bands, its inverse range is 1.53 Å⁻¹.", "The search can still miss a lower structure. In 91 settled defects of a random sample, twelve further random starting structures at each charge that they held lowered the least energy at some Fermi level by over 0.1 eV in 11, in r²SCAN's first supercell. The median of those falls was 0.4 eV (17% of the gap), and the largest 1.9 eV. Counting unstable charges too, 27 of 424 states fell by over 0.1 eV. This record's values include no such further random structures.", "To scale any error here, 0.1 eV is 1.1% of this crystal's gap in HSE06. The tests and other runs of ours that the methods' notes cite mostly used earlier builds of the programs."], "on r²SCAN": ["Aligned by the mean electrostatic potential, HSE06's valence-band top lies 1.13 eV below r²SCAN's, and its conduction-band bottom 0.29 eV above r²SCAN's, whose gap is 8.05 eV with the supercell's settings. Unless it is said below, a deep level stays put while those edges move, so its depth changes by that edge's shift.", "With r²SCAN, VASP also relaxed the states that are stable or nearly so in a larger supercell, of 192 atoms whose images lie 13.1 Å apart, and corrected them likewise. That changed their energies by +0.02 eV at +1 and −0.02 eV at 0 with the electron trapped. The results include those changes, while the structures and the relaxation that follows a capture are the first cell's. Any other charge takes the change of the nearest one that was repeated without a trapped carrier. Counting from the valence-band top, the first cell alone gave (+1/0) at 8.29 eV. Not all of that is settled.", "It isn't known whether the defect can turn negative.", "At a charge of +1, it has 6 F at 1.84 Å, where Mg had 6 F at 1.99 Å. At a charge of 0 the defect has the localised electron. 48% of its orbital is on one Al, with 37% in all on four F nearby. The Al's 6 bonds to F, of 1.84 Å, lengthen by between 0.05 and 0.45 Å.", "At a charge of −1 it or the atoms near it can rearrange, but the best such structure that was found misses being stable by 0.79 eV where it comes nearest: it has 6 F at 2.14 to 2.61 Å, where Mg had 6 F at 1.99 Å, and lies 0.3 Å off the site, and one F atom has moved 0.8 Å away from the defect's site.", "The following capture's numbers are only for information, and aren't settled, since the energy of one of its two charges isn't. At a charge of 0 the defect can capture a hole from the valence-band top, which frees 8.26 eV. The atoms then move, by 3.4 amu^½ Å in mass-weighted distance, and give 3.18 eV to phonons, so the emission peaks at 5.08 eV. Of that relaxation, 0.69 eV is the correction for the cell's size, mostly for the ions' polarisation beyond it. The motion and its forces are only those within the cell. By the forces that set off that motion, the phonons' mean energy is 48 meV, and so the Huang–Rhys factor is 66. That makes the band 0.92 eV wide at half its height in the cold, and 1.08 eV at 300 K. The two states' parabolas cross 2.0 eV up, which is the classical barrier to capture without light. Any error in HSE06's gap passes into these energies.", "At a charge of 0 the electron is loosely trapped. In our tests such ones came out up to 1.1 eV deeper than in HSE06, so that charge's energy and levels aren't settled.", "These numbers aren't settled, and are only for information. With the Fermi level at the valence-band top, the formation energy came out at 1.97 eV at a charge of 0. A localised carrier's energy is from an orbital of the distorted cell without it, and moves with its band edge from r²SCAN to HSE06. Counted from the valence-band top, the runs put the level (+1/0) at 8.26 eV.", "F₂ is taken as no richer than at 1000 K and 1 bar, and all else is at 0 K. With the Fermi level less than 6.29 eV above the valence-band top its energy is below zero, so it would form until it had pushed the Fermi level back.", "HSE06 often makes so wide a gap too narrow, by a few tenths of an eV or, in the widest, by over 2 eV, so levels may lie further from one edge or both than is given, and one just inside the true gap may be missed. The edges' error also passes into the formation energies of charged states, and of those with a shallow or localised carrier.", "The chemical potentials rest on energies at 0 K in r²SCAN, by our DFT code, of the elements, the host and any competing phases, each relaxed within its symmetry and searched for lower magnetic states in small cells. Those phases were picked from lists of known and predicted crystals by earlier calculations and learned potentials' estimates, so one may have been missed. Unmeasured cells that seem to be only the host with a little of the guest weren't counted."], "on HSE06": ["Our DFT code then relaxed the perfect cell and four of the defect's structures in HSE06, on the same lattice. The perfect cell's atoms hardly moved. The valence-band top and the gap of 9.47 eV are HSE06's by our DFT code for the crystal's own cell, whose atoms were relaxed likewise, but on a k-mesh and with its symmetry kept. That hardly changed the gap.", "At each structure's end our DFT code searched for a lower electronic state, with the net spin free. The atoms were held in that search, so it can miss a state that is lower only once they have moved. For the states that count it found none more than 0.03 eV lower.", "At a charge of −1 the defect was also relaxed from the structure and spin that it has in DD-RSH-CAM, which gave no clearly lower state that it holds tightly.", "With r²SCAN, VASP also relaxed the states that are stable or nearly so in a larger supercell, of 192 atoms whose images lie 13.1 Å apart, and corrected them likewise. That changed their energies by +0.02 eV at +1 and −0.02 eV at 0. HSE06 wasn't run in that cell, and its energies at those charges are given the same changes. Any other charge takes the change of the nearest one that was repeated without a trapped carrier. Where its own electron is spread and not trapped, that state takes the change of the one without it.", "As the Fermi level rises through the gap, the defect's charge seems to go from +1 to −1. (+1/−1) isn't settled: at a charge of 0, the study in r²SCAN, with self-interaction taken out, traps its electron, and the hybrid binds it less than that study does, and by under 0.6 eV if at all, starting from a structure from that study. Whatever that state's energy, the charges +1 and −1 cross 9.20 eV above the valence-band top and 0.27 eV below the conduction-band bottom, so the donor level is at least that deep. The charge of −1 may not be stable at all, since the state at a charge of 0 may lie lower.", "Counting from the valence-band top, the study from r²SCAN's energies, in the same gap, has (+1/0) at 8.26 eV. That study's energy at a charge of 0 isn't plain r²SCAN's, whose self-interaction tends to spread a carrier. The trapped electron's energy is taken from its orbital, as calculated in the same structure without that carrier. Not all of that study's levels are settled.", "At a charge of +1, it has 6 F at 1.82 Å, where Mg had 6 F at 1.99 Å. At a charge of −1, it has 6 F at 2.15 to 2.58 Å, where Mg had 6 F at 1.99 Å, and lies 0.3 Å off the site, and one F atom has moved 0.7 Å away from the defect's site.", "The defect's own relaxation in HSE06 gained 0.01 eV at +1 and 0.01 eV at −1. With self-interaction taken out, the study in r²SCAN traps an electron 1.21 eV from the conduction-band bottom, at a charge of 0. Methods can differ by half an eV or more on such a carrier, even on one structure.", "These further numbers aren't settled. A state at a charge of 0 isn't counted, since a carrier is bound less than in r²SCAN with its self-interaction taken out. If it is counted, then by HSE06's own states, at +1, 0 and −1, (+1/0) lies 0.11 eV inside the conduction band.", "No starting structure put a second electron into the first one's distortion, so a state with two may lie lower than any here, which would deepen its level or add one.", "HSE06 often makes so wide a gap too narrow, by a few tenths of an eV or, in the widest, by over 2 eV, so levels may lie further from one edge or both than is given, and one just inside the true gap may be missed."], "on DD-RSH-CAM": ["Our DFT code then relaxed the perfect cell and four of the defect's structures in DD-RSH-CAM, on the same lattice. The perfect cell's atoms moved by up to 0.01 Å, which gained 0.03 eV, and the defect's structures were given the same moves beforehand. The valence-band top and the gap of 14.21 eV are DD-RSH-CAM's by our DFT code for the crystal's own cell, whose atoms were relaxed likewise, but on a k-mesh and with its symmetry kept. That widened the gap by 0.01 eV. DD-RSH-CAM's share of exact exchange falls from 100% at short range to 51% at long range, which is the inverse of the crystal's electronic permittivity, and is half way between at 0.3 Å.", "At each structure's end our DFT code searched for a lower electronic state, with the net spin free. The atoms were held in that search, so it can miss a state that is lower only once they have moved. For the states that count it found none more than 0.03 eV lower.", "At a charge of −1 the defect was also relaxed from the structure and spin that it has in HSE06, which gave no clearly lower state that it holds tightly.", "With r²SCAN, VASP also relaxed the states that are stable or nearly so in a larger supercell, of 192 atoms whose images lie 13.1 Å apart, and corrected them likewise. That changed their energies by +0.02 eV at +1 and −0.02 eV at 0. DD-RSH-CAM wasn't run in that cell, and its energies at those charges are given the same changes. Any other charge takes the change of the nearest one that was repeated without a trapped carrier. Where its own electron is spread and not trapped, that state takes the change of the one without it.", "As the Fermi level rises through the gap, the defect's charge goes from +1 to −1. (+1/−1) lies 12.66 eV above the valence-band top and 1.55 eV below the conduction-band bottom. It takes more than one electron at once (negative U), and there the charge 0 lies 0.50 eV higher.", "Counting from the valence-band top, the study from r²SCAN's energies, in HSE06's gap of 9.5 eV, has (+1/0) at 8.26 eV. That puts (+1/0) 1.21 eV below HSE06's conduction-band bottom. That study's energy at a charge of 0 isn't plain r²SCAN's, whose self-interaction tends to spread a carrier. The trapped electron's energy is taken from its orbital, as calculated in the same structure without that carrier. Not all of that study's levels are settled.", "At a charge of +1, it has 6 F at 1.80 Å, where Mg had 6 F at 1.99 Å. At a charge of −1, it has 5 F at 2.06 to 2.43 Å, where Mg had 6 F at 1.99 Å (of which 1 F is now 2.70 Å away), and one F atom has moved 0.8 Å away from the defect's site.", "The defect's own relaxation in DD-RSH-CAM gained 0.05 eV at +1, 0.09 eV at 0 and 0.09 eV at −1. With self-interaction taken out, the study in r²SCAN traps an electron 1.21 eV from the conduction-band bottom, at a charge of 0. Methods can differ by half an eV or more on such a carrier, even on one structure.", "The following capture's numbers are only for information, and aren't settled, since one of its two states isn't counted as stable. At a charge of −1 the defect can capture a hole from the valence-band top, which frees 12.16 eV. The atoms then move, by 3.7 amu^½ Å in mass-weighted distance, and give 2.89 eV to phonons, so the emission peaks at 9.27 eV. Of that relaxation, 0.67 eV is the correction for the cell's size, mostly for the ions' polarisation beyond it. The motion and its forces are only those within the cell. By the forces that set off that motion, the phonons' mean energy is 47 meV, and so the Huang–Rhys factor is 61. That makes the band 0.87 eV wide at half its height in the cold, and 1.02 eV at 300 K. The two states' parabolas cross 7.4 eV up, which is the classical barrier to capture without light. Any error in DD-RSH-CAM's gap passes into these energies. This capture is at the level (0/−1), 12.16 eV above the valence-band top and 2.05 eV below the conduction-band bottom. That isn't among the levels above, since the state at a charge of 0 misses being stable by 0.50 eV where it comes nearest. In that state, with one unpaired electron and 50% of the atoms' spin on one Al, it has 4 F at 1.80 to 1.96 Å, where Mg had 6 F at 1.99 Å (of which 2 F are now 2.29 to 2.47 Å away).", "No starting structure put a second electron into the first one's distortion, so a state with two may lie lower than any here, which would deepen its level or add one.", "In our tests on seven alkali halides, DD-RSH-CAM's gap was within 0.45 eV of the measured one in five, and 0.8 and 1.3 eV too wide in the two fluorides. So this gap may be too wide, and levels may lie nearer one edge or both than is given."]}, "run_times": ["HSE06 single point, with a search for lower states, in our DFT code (78 atoms): 225 s on 8 vCPUs (AMD EPYC).", "HSE06 relaxation, with a search for lower states, in our DFT code, 5 runs (78 atoms): 119 to 422 s each on 8 vCPUs (AMD EPYC).", "HSE06 band edges of the host in our DFT code (6 atoms): 5 s on 16 vCPUs (AMD EPYC).", "HSE06 relaxation of the host's own cell in our DFT code (6 atoms): 10 s on 8 vCPUs (AMD EPYC).", "HSE06 band edges of the host in our DFT code (6 atoms): 11 s on 8 vCPUs (AMD EPYC).", "DD-RSH-CAM single point, with a search for lower states, in our DFT code, 2 runs (78 atoms): 546 to 594 s each on 8 vCPUs (AMD EPYC, Intel Xeon).", "DD-RSH-CAM relaxation, with a search for lower states, in our DFT code, 6 runs (78 atoms): 270 to 1,004 s each on 8 vCPUs (AMD EPYC, Intel Xeon).", "DD-RSH-CAM band edges of the host in our DFT code (6 atoms): 10 s on 16 vCPUs (AMD EPYC).", "DD-RSH-CAM relaxation of the host's own cell in our DFT code (6 atoms): 80 s on 8 vCPUs (Intel Xeon).", "DD-RSH-CAM band edges of the host in our DFT code (6 atoms): 14 s on 8 vCPUs (AMD EPYC).", "HSE06 single point of a reference in our DFT code, 2 runs (1 to 2 atoms): 11 to 24 s each on 8 vCPUs (AMD EPYC).", "r²SCAN single point, with a search for lower states, in our DFT code, 3 runs (78 atoms): 30 to 31 s each on 8 vCPUs (AMD EPYC).", "r²SCAN single point of a reference in our DFT code, 2 runs (1 to 2 atoms): 3 to 4 s each on 8 vCPUs (AMD EPYC)."]}